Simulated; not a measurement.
{"formula": "Cu2CdSiTe2S2", "space_group": "Fmm2", "property": "Raman spectrum", "method": {"name": "harmonic modes at Γ, from force constants, Born charges and Raman tensors by perturbation theory in r²SCAN, with Placzek's formula for a powder's areas at 532 nm and 300 K, off resonance", "program": "The DFT code, with our own scripts for the modes, their symmetries and their areas", "known_error": "In our tests on 40 insulators, half of 110 measured Raman lines were met within 1.4%, and nine in ten within 7%."}, "notes": ["Strongest means of largest area. Widths aren't calculated, and a narrow line may stand taller.", "Only a few kinds of bond are examined in naming a mode's motion, so it may also stretch others.", "Copper's filled 3d levels lie too high in r²SCAN, which often makes the gap far too narrow, so the electrons' response may be several times too large.", "Stability away from Γ wasn't calculated.", "The values leave out spin–orbit coupling.", "The remaining notes are on the crystal's structure and ground state.", "r²SCAN puts Cu's and Ag's filled d levels too high, so such a compound's gap is typically 0.6 to 1.1 eV too narrow, and can close."], "caution": "Some of these results are doubtful; see the notes after them.", "values": {"lines_allowed_by_symmetry": 21, "strongest_line_cm-1": null, "strongest_line_percent_of_area": null, "strongest_line_efficiency_1e-9_per_cm_per_sr": null, "total_efficiency_1e-9_per_cm_per_sr": null, "lines": [{"frequency_cm-1": 45, "symmetry": "B2", "area_percent_of_strongest": null, "kinetic_energy_and_motion": "Cu 41%, Te 25%, Cd 25%"}, {"frequency_cm-1": 45, "symmetry": "B1", "area_percent_of_strongest": null, "kinetic_energy_and_motion": "Cd 60%, Te 16%"}, {"frequency_cm-1": 67, "symmetry": "A2", "area_percent_of_strongest": null, "kinetic_energy_and_motion": "Cu 71%, Te 28%"}, {"frequency_cm-1": 72, "symmetry": "A1", "area_percent_of_strongest": null, "kinetic_energy_and_motion": "Cd 56%, Te 28%"}, {"frequency_cm-1": 94, "symmetry": "B2", "area_percent_of_strongest": null, "kinetic_energy_and_motion": "Cu 48%, Te 46%"}, {"frequency_cm-1": 100, "symmetry": "B1", "area_percent_of_strongest": null, "kinetic_energy_and_motion": "Cu 82%"}, {"frequency_cm-1": 135, "symmetry": "A1", "area_percent_of_strongest": null, "kinetic_energy_and_motion": "Cu 70%, Te 26%"}, {"frequency_cm-1": 142, "symmetry": "B2", "area_percent_of_strongest": null, "kinetic_energy_and_motion": "Cu 48%, Cd 32%, Te 19%"}, {"frequency_cm-1": 154, "symmetry": "B1", "area_percent_of_strongest": null, "kinetic_energy_and_motion": "Cu 51%, S 19%"}, {"frequency_cm-1": 157, "symmetry": "A2", "area_percent_of_strongest": null, "kinetic_energy_and_motion": "Te 72%, Cu 26%"}, {"frequency_cm-1": 161, "symmetry": "A1", "area_percent_of_strongest": null, "kinetic_energy_and_motion": "Te 77%, Cd 21%"}, {"frequency_cm-1": 164, "symmetry": "B2", "area_percent_of_strongest": null, "kinetic_energy_and_motion": "Te 52%, Cd 24%, Cu 24%"}, {"frequency_cm-1": 177, "symmetry": "B1", "area_percent_of_strongest": null, "kinetic_energy_and_motion": "S 28%, Te 28%, Cu 24%"}, {"frequency_cm-1": 231, "symmetry": "B1", "area_percent_of_strongest": null, "kinetic_energy_and_motion": "S 84%"}, {"frequency_cm-1": 234, "symmetry": "A1", "area_percent_of_strongest": null, "kinetic_energy_and_motion": "S 74%, Te 19%"}, {"frequency_cm-1": 242, "symmetry": "B2", "area_percent_of_strongest": null, "kinetic_energy_and_motion": "S 77%, Cu 18%"}, {"frequency_cm-1": 264, "symmetry": "A2", "area_percent_of_strongest": null, "kinetic_energy_and_motion": "S 97%"}, {"frequency_cm-1": 286, "symmetry": "A1", "area_percent_of_strongest": null, "kinetic_energy_and_motion": "S 76%, Si 17%"}, {"frequency_cm-1": 357, "symmetry": "B2", "area_percent_of_strongest": null, "kinetic_energy_and_motion": "Si 89%"}, {"frequency_cm-1": 432, "symmetry": "A1", "area_percent_of_strongest": null, "kinetic_energy_and_motion": "Si 66%, S 32%; stretches Si–S"}, {"frequency_cm-1": 437, "symmetry": "B1", "area_percent_of_strongest": null, "kinetic_energy_and_motion": "Si 59%, S 41%; stretches Si–S"}], "optical_modes_by_where_symmetry_allows_them": {"Raman": "3A2", "Raman and infrared": "6A1 + 6B1 + 6B2"}, "mean_electronic_permittivity": 8.75}, "structure": {"cell": {"a": 8.194, "b": 8.265, "c": 11.006}, "sites": [["Cu", "8b", 0.25, 0.25, 0], ["Cd", "4a", 0, 0, 0.2079], ["Si", "4a", 0, 0, 0.7114], ["Te", "8c", 0, 0.231, 0.859], ["S", "8d", 0.2143, 0, 0.5947]], "relaxed_in": "r²SCAN", "starting_structure": "a calculated one from the Open Quantum Materials Database"}, "ground_state": {"method": "r²SCAN", "program": "dft", "energy_above_hull_meV_per_atom": 77, "magnetic_order": "none"}, "notes_on_the_results": {"notes": ["In r²SCAN the least direct gap is only 0.69 eV, under our limit of 0.7 eV, below which a response of third order depends strongly on the gap, and may not be converged. So the lines' areas are unsettled, and nothing that rests on them counts as a value.", "Its lines under 50 cm⁻¹ aren't counted among the strongest, in the shares or in the efficiencies. They lie close to the laser's own line, and their areas go nearly as the inverse square of an unsure frequency. As calculated, and in percent of the strongest line above 50 cm⁻¹, those areas are under 1 at 45 and 2 at 45 cm⁻¹.", "By the unsettled areas, the line of largest area above 50 cm⁻¹, at 286 cm⁻¹ and of symmetry A1, has an efficiency of 3908 × 10⁻⁹ per cm and steradian, and 23% of the area of all the transverse lines above 50 cm⁻¹. Together, they have 17253 × 10⁻⁹ per cm and steradian.", "The line at 234 cm⁻¹ is 92% as strong as the strongest, so a small error could make them change places.", "In the vibration at 286 cm⁻¹, with the largest move of an atom taken as 0.1 Å, the first-order changes of length include +0.04 Å for Si–S (2.18 Å long), −0.02 Å for Cu–S (2.33 Å long), +0.06 Å for Si–Te (2.51 Å long) and −0.09 Å for Cd–S (2.65 Å long).", "With a least direct gap of only 0.69 eV in r²SCAN, the Raman strengths are rough, and in our test a gap of 1.2 eV gave ZnO the wrong strongest line. They grow fast as a gap narrows, so any error in the gap shows in them, and a laser of 2.33 eV that is near the real gap, or above it, gives other strengths, by resonance.", "Polar modes are given at their transverse frequencies, with only the Raman area that is scattered within about 15 cm⁻¹ of those. Their longitudinal and oblique waves scatter at other frequencies, up to 462 cm⁻¹, and are left out of the lines, the total and the shares."]}, "run_times": {"this_property": ["r²SCAN DFPT Γ-point phonons, permittivity and Born charges with their ground state (8 atoms, 200 k-points, further k-points of its own for the field's response): 84 s on 16 vCPUs (AMD EPYC).", "r²SCAN DFPT Raman tensors and χ⁽²⁾ with their ground state (8 atoms, 4×4×4 k-mesh, 7×7×7 k-mesh for the density and further k-points of its own for the field's response): 18 min on 16 vCPUs (Intel Xeon).", "Together these used 5.2 vCPU-hours."]}}